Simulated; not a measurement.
{"formula": "RhSF", "space_group": "P3m1", "property": "doping limits", "method": {"name": "r²SCAN+rVV10 supercells of the charged native defects, at one k-point, corrected for their size, and set against HSE06's band edges", "program": "VASP 6.6.1, with our DFT code for the band edges and the permittivity, and pydefect 0.10.1 for the correction", "known_error": "Where two crystals' limits differed by 0.75 eV or more, the one with the lower value had reached the higher measured carrier density in 26 of 26 p-type pairs, mostly against three oxides, and 36 of 47 n-type ones, and in wide gaps the limits can be too hopeful by 0.7 eV or more."}, "notes": ["The limits are from vacancies of Rh, S and F; interstitial Rh, S and F; the antisites F on S, F on Rh, S on Rh, Rh on F, Rh on S and S on F. Net charges are in brackets, with any spin. With its electrons paired, each is taken at its usual charges, or, if it has none, at growing charges of both signs, up to one that is too great for it, and beyond 4 only as far as its ions' full charges lead. Unpaired electrons are tried where one of those states has a level for them. A listed state needn't be the defect's stable one anywhere in the gap, and at a high charge may include carriers that the host traps beside it. The supercell has 54 atoms, and its images lie 9.8 Å apart. There, at one mean-value k-point, away from Γ, VASP relaxed 79 defect structures with PBEsol, and then, with r²SCAN+rVV10, each defect's best at each charge that it held. A relaxation stops, often at its first step in the second functional, once it is predicted to gain under 4 meV more in the first or 8 meV in the second, and that gain is counted. One that runs out of steps may have up to 50 meV left. The size correction (after Kumagai and Oba) uses a static permittivity of 5.0 to 17.5 by axis.", "A limit is the Fermi level at which the first of these native defects costs nothing, and says nothing of whether a dopant dissolves or is shallow. The growth may be as rich in F as the element is at 0 K, and isn't limited by the hot gas.", "The remaining notes are on the crystal's structure and ground state.", "In our tests on compounds of Rh, Ir, Pd, Pt or Au with oxygen or a halogen, the gap in r²SCAN+rVV10 was typically 30 to 50% narrower than HSE06's, which may itself be too wide."], "structure": {"cell": {"a": 3.276, "c": 4.817}, "sites": [["Rh", "1a", 0, 0, 0], ["S", "1b", "1/3", "2/3", 0.2467], ["F", "1c", "2/3", "1/3", 0.7524]], "relaxed_in": "r²SCAN+rVV10", "starting_structure": "a guess, made by putting other elements into another crystal's structure, and relaxing or resizing it with learned potentials"}, "values": {"host_band_gap_eV": 2.05, "p_type_limit_above_valence_band_eV": -0.3, "n_type_limit_below_conduction_band_eV": -0.64, "growth_for_these_limits": "the best for each doping"}, "ground_state": {"method": "r²SCAN+rVV10", "program": "our DFT code", "energy_above_hull_meV_per_atom": 0, "magnetic_order": "none"}, "notes_on_the_results": {"notes": ["Aligned by the mean electrostatic potential, HSE06's valence-band top lies 0.64 eV below r²SCAN+rVV10's, and its conduction-band bottom 0.24 eV above r²SCAN+rVV10's, whose gap is 1.17 eV with the supercell's settings. The chemical potentials are bounded by the crystal's competing phases, calculated in our DFT code with r²SCAN+rVV10 at 0 K. Any lower form of its own formula is ignored.", "p-type limit: −0.30 eV, counted from the valence-band top into the gap, and so inside the band. Only with the Fermi level there would interstitial F (+) and interstitial Rh (3+) cost nothing. By HSE06's edges that is too near the edge to tell whether p-type doping is hindered. This is in the growth that favours p-type doping most, with chemical potentials, counted from the elements at 0 K, of −1.08 eV for Rh, −0.36 eV for S and −2.22 eV for F, in equilibrium with solid Rh₂S₃ from the Materials Project.", "In that growth, with the Fermi level at the valence-band top, the formation energies, in the order in which the donors would pin it, are 0.30 eV for interstitial F (+), 0.90 eV for interstitial Rh (3+), 0.57 eV for S on Rh (+), 1.20 eV for interstitial Rh (2+, spin 3/2), 1.23 eV for F on S (+), 2.98 eV for F on Rh (2+), 6.20 eV for Rh on F (4+), 1.94 eV for F on Rh (+, spin 1/2), 3.95 eV for Rh on F (2+), 2.89 eV for Rh on F (+, spin 3/2) and 3.36 eV for Rh on S (+, spin 1). Where a defect costs more at a greater charge, by these energies it never takes that charge with the Fermi level in the gap. Interstitial F (+) has 1 S at 1.58 Å.", "n-type limit: −0.64 eV, counted from the conduction-band bottom into the gap, and so inside the band. Only with the Fermi level there would S on F (−) and Rh on F (2−) cost nothing. This is in the growth that favours n-type doping most, with chemical potentials, counted from the elements at 0 K, of −0.03 eV for Rh, −1.19 eV for S and −2.43 eV for F, in equilibrium with solid RhF₃ from the Materials Project.", "In that growth, with the Fermi level at the conduction-band bottom, the formation energies, in the order in which the acceptors would pin it, are 0.64 eV for S on F (−), 1.27 eV for Rh on F (2−), 1.29 eV for the S vacancy (2−, spin 1), 2.05 eV for the Rh vacancy (3−), 0.76 eV for the F vacancy (−), 0.80 eV for interstitial F (−), 1.92 eV for the Rh vacancy (2−, spin 1/2), 4.14 eV for S on Rh (3−), 2.86 eV for F on Rh (2−), 1.43 eV for Rh on S (−), 1.68 eV for Rh on F (−, spin 1/2), 1.84 eV for the S vacancy (−, spin 1/2), 3.75 eV for S on Rh (2−, spin 1/2), 3.79 eV for interstitial S (2−), 2.97 eV for F on Rh (−, spin 1/2), 3.54 eV for S on Rh (−) and 4.20 eV for interstitial S (−, spin 1/2). Where a defect costs more at a greater charge, by these energies it never takes that charge with the Fermi level in the gap. S on F (−) has 3 Rh at 2.36 to 2.39 Å, where F had 3 Rh at 2.24 Å.", "The F vacancy (+), the S vacancy (2+), the S vacancy (+), F on Rh (4+), F on Rh (3+), S on Rh (3+), S on Rh (2+), Rh on F (3+), Rh on S (3+) and Rh on S (2+) are left out, since each doesn't hold that charge here, and takes electrons from the valence band or from distant atoms. The S vacancy (3−), F on Rh (4−), F on Rh (3−), S on Rh (5−), S on Rh (4−), Rh on F (4−), Rh on F (3−), Rh on S (3−) and Rh on S (2−) are left out, since each doesn't hold that charge here, and gives electrons to the conduction band or to distant atoms. Whether a defect holds a charge was tested only in PBEsol or r²SCAN, so a state that is left out might be held with the Fermi level between r²SCAN's band edge and HSE06's. Both limits lie beyond r²SCAN's own band edges, so such a state could pin the Fermi level sooner. A hole or an electron in a wide orbital that is made of a band's own states is taken to move with that band's edge from r²SCAN to HSE06. The formation energies above include that change, which is 1.29 eV for F on Rh (2+), 1.29 eV for Rh on F (2+), 3.86 eV for Rh on F (4+), 0.47 eV for S on Rh (3−) and 0.24 eV for S on Rh (2−, spin 1/2)."]}, "run_times": {"this_property": ["Our DFT code, r²SCAN single point, 2 runs (3 atoms): 3 s (972 k-points) and 4 s (240 k-points) on 4 vCPUs.", "Our DFT code, r²SCAN single point with band energies, 3 runs (3 atoms, 240 k-points): from 3 s (bands at 17 k-points) to 6 s (bands at 193 k-points) on 4 vCPUs (AMD EPYC), summing to 13 s.", "Our DFT code, HSE06 single point with band energies (3 atoms, 384 k-points, bands at 3 k-points): 14 s on 16 vCPUs (Intel Xeon).", "Our DFT code, r²SCAN single point with band energies (3 atoms, 450 k-points, bands at 4 k-points): 7 s on 4 vCPUs (Intel Xeon).", "Our DFT code, r²SCAN DFPT Γ-point phonons, permittivity and Born charges with their ground state (3 atoms, 384 k-points, further k-points of its own for the field's response): 19 s on 4 vCPUs (Intel Xeon).", "pydefect, finite-size charge corrections, 115 runs: 2 to 4 s each on 4 vCPUs, summing to 4.2 min.", "Its runs, timed or not, include those on the perfect crystal, and any on an element, but not those behind its hull of competing phases."]}}